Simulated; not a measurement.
{"formula": "PtHg2", "space_group": "P4/mmm", "property": "relaxed structure and ground state", "method": {"name": "rVV10", "program": "VASP 6.6.1", "in_general": "The crystal is relaxed with density functional theory in VASP, a plane-wave PAW code, using rVV10, a nonlocal van der Waals functional, with spin. DFT starts from a learned potential's guess (PET-MAD or PET-OMat) where that lies near the starting structure, and from the starting structure too where the guess goes far. A few collinear magnetic orders are tried wherever a moment survives, and the relaxation keeps the starting symmetry unless such an order lowers it. All this is at 0 K, for perfectly ordered crystals, without zero-point energy, spin–orbit coupling or a Hubbard U. VASP gives the energies, forces and stresses, and our own optimiser moves the atoms and the cell, with the stress corrected for the finite cutoff."}, "values": {"volume_Å3_per_atom": 23.73, "density_g_per_cm3": 13.91, "formation_energy_eV_per_atom": -0.004, "band_gap_eV": 0.0, "magnetic_order": "none"}, "structure": {"cell": {"a": 4.853, "c": 3.023}, "sites": [["Pt", "1a", 0, 0, 0], ["Hg", "2e", 0, 0.5, 0.5]], "relaxed_in": "rVV10", "starting_structure": "a measured one from the Crystallography Open Database", "before_relaxation": {"space_group": "P4/mmm", "cell": {"a": 4.687, "c": 2.913}, "sites": [["Pt", "1a", 0, 0, 0], ["Hg", "2e", 0, 0.5, 0.5]]}}, "measured": ["Measured at an unlisted temperature: a = 4.687 Å and c = 2.913 Å (Monatshefte für Chemie 84, 211, 1953; COD 1523216). The relaxed volume is 11.3% larger."], "notes_on_the_results": {"notes": ["Relaxed PtHg₂: space group P4/mmm, 3 atoms in the primitive cell, 23.73 Å³ per atom, 13.91 g/cm³", "Neighbours: Pt has 8 Hg at 2.86 Å and 2 Pt at 3.02 Å. Hg has 4 Pt at 2.86 Å and 6 Hg (2 at 3.02 and 4 at 3.43 Å).", "Formation energy: −0.004 eV per atom, from fcc Pt (space group Fm-3m) and bcc Hg (space group Im-3m; rVV10 puts this form 18 meV per atom lower than α-Hg).", "Magnetism: no moments. No lower state came from starting with parallel spins.", "Band gap (rVV10): none, so it is a metal. The density of states at the Fermi level, averaged over about 0.1 eV, is 0.36 per eV per atom."]}, "run_times": {"this_calculation": ["VASP, rVV10 single point, 3 runs (3 atoms, light settings): from 14 s (350 k-points) to 22 s (350 k-points, spin-polarised) on 16 vCPUs (AMD EPYC), summing to 54 s.", "The learned potential PET-OMat, finite-difference Hessian to precondition DFT's relaxation, 2 runs (3 atoms): 9 s each on 4 vCPUs (Intel Xeon).", "VASP, rVV10 relaxation, 2 runs (3 atoms, 3 steps): 52 s (252 k-points) and 2.5 min (1,536 k-points) on 16 vCPUs.", "VASP, rVV10 single point with band energies (3 atoms, 576 k-points, bands at 168 k-points): 51 s on 16 vCPUs (AMD EPYC).", "Together these used 84 vCPU-minutes."]}}